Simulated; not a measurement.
{"formula": "MgAl2O4", "space_group": "Fd-3m", "property": "a dopant's or impurity's charge states, levels and formation energy", "of": {"defect": "Hf on Al's site"}, "series": ["Guests on Al's site in MgAl2O4 (Fd-3m)", "Hf on Al's site in different crystals"], "results": {"r²SCAN": {"method": {"name": "r²SCAN supercell at one k-point, searched from several starting structures in PBEsol, corrected for its size, and set against HSE06's band edges, with the energies of the states that are stable or nearly so from a larger supercell of 182 atoms", "program": "VASP 6.6.1 for the supercells and the alignment of the band edges, and our DFT code for the host's permittivities, gap in HSE06 and competing phases, with our own scripts for the search, the relaxations and the size correction", "known_error": "As it's run here, against 33 measured levels of 4d and 5d metals on a site (21 in Si or Ge), this method was 0.18 eV off on average, or 14% of the gap (35% at worst), and mostly too high, where guessing mid-gap is 26% off. Any that it didn't find in the gap (5) count as at its edge. That passed our mark. As it's run here, 16 levels of single donors were 0.12 eV from measured ones on average, or 39% of their mean depth. It gave no value for 4 more, which may be the harder ones. The tests of the method as it's run here weren't blind: the calculation, and our rules for which values count, were refined after results on those cases had been seen, though nothing was fitted to them. With earlier builds and no larger supercell, a blind test missed our pass mark on 20 donors, whose depths were 0.15 eV from measured ones on average (75% of the mean depth). Formation energies were checked only for 8 interstitial 3d metals in Si, and were 0.43 eV (16%) from measured ones on average, and mostly too low.", "formation_energies": "They are VASP's, all raised by 0.25 eV, which is our DFT code's difference from it on single points at a charge of +1, each with its own elements. That is because VASP's PAW files here are lighter."}, "values": {"host_band_gap_in_HSE06_eV": 7.18, "stable_charges": [1, 0], "further_charges_may_be_stable": true, "transition_levels": [{"charges": "+1/0", "above_valence_band_eV": null, "below_conduction_band_eV": null}], "formation_energy_with_fermi_level_at_valence_band_top_eV": {"+1": -3.31, "0": null, "-1": 10.14}, "formation_energy_with_fermi_level_in_mid_gap_eV": 0.28, "growth_for_these_energies": {"favours_the_defect": "most", "chemical_potentials_from_elements_at_0_K_eV": {"Hf": -0.73, "Al": -0.41}, "in_equilibrium_with": ["solid HfAl₂ from the Materials Project", "solid MgO from the Materials Project", "solid HfO₂ from the Materials Project"]}, "unpaired_electrons": {"+1": 0, "0": 1}}, "bader_charges": {"method": "Bader's partition of r²SCAN's density in our DFT code, on VASP's structures and spins, in units of e. They are usually much smaller than formal charges.", "by_the_cell's_charge": {"+1": {"guest": 2.68, "atom_that_it_replaces": 2.59, "nearest_neighbours": [{"element": "O", "count": 6, "mean_charge": -1.61, "in_the_perfect_crystal": -1.73}]}}}, "second_code": {"method": "Our DFT code repeated the stable states in r²SCAN as single points on VASP's structures and spins, with its own PAW files and its own energies of the elements. It then searched each for a lower electronic state, with the spin free and the atoms held. The structures, the band edges, any change in a larger supercell and any hydrogen-like estimate are taken from the first calculation, so those aren't checked. For a localised carrier only the closed shell at its structure was repeated, since its energy is taken from that.", "formation_energy_from_the_elements_in_mid_gap": {"dft_eV": -0.04, "difference_as_percent": 84.6}, "search_by_charge": {"+1": "It found no state more than 0.05 eV lower."}}}, "HSE06": {"method": {"name": "HSE06 supercell at one k-point, with the atoms relaxed from where r²SCAN left them after a search in PBEsol, and corrected for its size, with r²SCAN's changes of energy in a larger supercell of 182 atoms", "program": "Our DFT code, after the semilocal runs in VASP 6.6.1, with our own scripts for the search, the relaxations and the size correction", "known_error": "As it's run here, against 33 measured levels of 4d and 5d metals on a site (21 in Si or Ge), this method was 0.12 eV off on average, or 10% of the gap (32% at worst), and mostly too high, where guessing mid-gap is 26% off. Any that it didn't find in the gap (6) count as at its edge. That passed our mark. As it's run here, 19 levels of single donors were 0.10 eV from measured ones on average, or 32% of their mean depth. It gave no value for 1 more, which may be the harder ones. The tests of the method as it's run here weren't blind: the calculation, and our rules for which values count, were refined after results on those cases had been seen, though nothing was fitted to them. With an earlier build of VASP, no larger supercell and the atoms held, a blind test missed our pass mark on 20 donors, whose depths were 0.13 eV from measured ones on average (59% of the mean depth)."}, "values": {"host_band_gap_eV": 7.18, "stable_charges": [1, 0, -1], "further_charges_may_be_stable": true, "transition_levels": [{"charges": "+1/0", "above_valence_band_eV": 6.3, "below_conduction_band_eV": 0.89}, {"charges": "0/-1", "above_valence_band_eV": 6.96, "below_conduction_band_eV": 0.22}], "capture_of_a_carrier": {"charge_before": 0, "captures": "hole", "zero_phonon_line_eV": 6.3, "relaxation_energy_eV": 1.29, "mean_phonon_energy_meV": 76, "huang_rhys_factor": 17.1, "classical_barrier_to_nonradiative_capture_eV": 4.83, "emission_peak_if_radiative_eV": 5.0, "emission_width_at_300_K_eV": 0.78}}}, "DD-RSH-CAM": {"method": {"name": "DD-RSH-CAM supercell at one k-point, with the atoms relaxed from where r²SCAN left them after a search in PBEsol, and corrected for its size, with r²SCAN's changes of energy in a larger supercell of 182 atoms", "program": "Our DFT code, after the semilocal runs in VASP 6.6.1, with our own scripts for the search, the relaxations and the size correction", "known_error": "As it's run here, against 31 measured levels of 4d and 5d metals on a site (21 in Si or Ge), this method was 0.17 eV off on average, or 13% of the gap (32% at worst), and mostly too high, where guessing mid-gap is 25% off. Any that it didn't find in the gap (6) count as at its edge. That passed our mark. It gave no value for 2 more. As it's run here, 20 levels of single donors were 0.15 eV from measured ones on average, or 50% of their mean depth, and mostly too deep. The tests of the method as it's run here weren't blind: the calculation, and our rules for which values count, were refined after results on those cases had been seen, though nothing was fitted to them. With an earlier build of VASP, no larger supercell and the atoms held, a blind test missed our pass mark on 17 donors, whose depths were 0.19 eV from measured ones on average (79% of the mean depth)."}, "values": {"host_band_gap_eV": 9.23, "stable_charges": [1, 0, -1, -2], "further_charges_may_be_stable": true, "transition_levels": [{"charges": "+1/0", "above_valence_band_eV": 7.76, "below_conduction_band_eV": 1.47}, {"charges": "0/-1", "above_valence_band_eV": 8.46, "below_conduction_band_eV": 0.78}, {"charges": "-1/-2", "above_valence_band_eV": 9.12, "below_conduction_band_eV": 0.12}], "capture_of_a_carrier": {"charge_before": 0, "captures": "hole", "zero_phonon_line_eV": 7.76, "relaxation_energy_eV": 1.38, "mean_phonon_energy_meV": 78, "huang_rhys_factor": 17.7, "classical_barrier_to_nonradiative_capture_eV": 7.35, "emission_peak_if_radiative_eV": 6.38, "emission_width_at_300_K_eV": 0.81}}}}, "formation_energy_from_the_elements_in_mid_gap": {"about": "The guest comes from its element at 0 K, and any atom that it replaces returns to its own, so no compound limits their chemical potentials. The Fermi level is in the middle of HSE06's gap, and each method has its own lowest charge there. The elements have r²SCAN's structures and magnetic orders in each method, but for weak moments and moves worth under 0.05 eV, and any change that r²SCAN found in a larger supercell is added in each. Unless it's noted otherwise, the r²SCAN and rev-vdW-DF2 values are VASP's, shifted by our DFT code's difference from it on single points in r²SCAN. The HSE06 value comes from the same code and supercells as its levels, with no dispersion forces. The rev-vdW-DF2 value comes from single points in VASP on r²SCAN's structures and spins, at each charge within 0.5 eV of the lowest in r²SCAN. HSE06's and rev-vdW-DF2's formation energies haven't been checked against measurements. HSE06's value rests on elemental Hf, and a hybrid is poorly suited to a metal with partly filled d bands. The shift of VASP's values is 0.25 eV upwards.", "r²SCAN": {"program": "VASP, shifted towards our DFT code", "charge": 1, "energy_eV": -0.04}, "HSE06": {"program": "our DFT code", "charge": 1, "energy_eV": -0.01, "by_charge_with_fermi_level_at_valence_band_top_eV": {"+1": -3.6, "0": 2.69, "−1": 9.66}}, "rev-vdW-DF2": {"program": "VASP, shifted towards our DFT code", "charge": 1, "energy_eV": 0.28}, "agreement": {"on_the_sign": "too near zero to tell", "spread_eV": 0.32, "spread_as_percent_of_the_mean_size": 291}}, "explaining_quantities": {"about": "These are for the first supercell, and the charges that came out stable, except those whose energy is only an estimate. Each functional relaxes from the last one's structure, and stops once it's predicted to gain under 8 meV more (16 in r²SCAN, after its first step), so distances may be a few hundredths of an Å off its own minimum, or still the last one's. One k-point can split bonds that should be equal, by as much as 6% for a soft centre in a narrow gap, and so a splitting of that size doesn't show a real distortion. A guest's move off its site may be false too. Orbitals are Kohn–Sham ones at the supercell's one k-point, which misses the band edges, and count from that functional's own valence-band top with no correction for the cell's charge, so they aren't transition levels. The nearest atoms needn't all be bonded.", "host_band_edges_on_r²SCAN's_structure_with_the_mean_potentials_aligned": {"r²SCAN": {"valence_band_top_eV": 0.0, "conduction_band_bottom_eV": 6.2}, "HSE06": {"valence_band_top_eV": -0.86, "conduction_band_bottom_eV": 6.32}}, "host_static_permittivity_in_r²SCAN_principal_values": [8.0, 8.0, 8.0], "r²SCAN": {"moments_and_shares": "within VASP's atomic spheres", "nearest_atoms_of_the_replaced_atom_Å": {"O": [1.92, 1.92, 1.92, 1.92, 1.92, 1.92]}, "by_charge": {"+1": {"no_atom_moved_in_this_functional": true, "nearest_atoms_Å": {"O": [2.04, 2.04, 2.05, 2.04, 2.05, 2.05]}, "guest_off_its_site_Å": 0.0, "largest_move_of_a_host_atom_Å": 0.13, "the_cell's_moment_μB": 0, "highest_filled_orbital": {"eV": -0.11, "percent_on_the_guest": 0}, "lowest_empty_orbital": {"eV": 6.1, "percent_on_the_guest": 72}}, "0": {"is_settled": false, "nearest_atoms_Å": {"O": [2.06, 2.06, 2.14, 2.14, 2.14, 2.14]}, "guest_off_its_site_Å": 0.01, "largest_move_of_a_host_atom_Å": 0.26, "percent_of_the_trapped_carrier_on_the_guest": 80}}}, "HSE06": {"moments_and_shares": "Hirshfeld's and Voronoi's, in our DFT code", "nearest_atoms_of_the_replaced_atom_Å": {"O": [1.92, 1.92, 1.92, 1.92, 1.92, 1.92]}, "by_charge": {"+1": {"nearest_atoms_Å": {"O": [2.06, 2.06, 2.06, 2.06, 2.06, 2.06]}, "guest_off_its_site_Å": 0.0, "largest_move_of_a_host_atom_Å": 0.15, "the_cell's_moment_μB": 0, "highest_filled_orbital": {"eV": -0.13, "percent_on_the_guest": 0}, "lowest_empty_orbital": {"eV": 7.18, "percent_on_the_guest": 43}}, "0": {"nearest_atoms_Å": {"O": [2.07, 2.07, 2.14, 2.14, 2.15, 2.15]}, "guest_off_its_site_Å": 0.01, "largest_move_of_a_host_atom_Å": 0.27, "the_cell's_moment_μB": 1, "moment_on_the_guest_μB": 0.59, "highest_filled_orbital": {"eV": 5.78, "percent_on_the_guest": 51}, "lowest_empty_orbital": {"eV": 7.63, "percent_on_the_guest": 20}}, "-1": {"nearest_atoms_Å": {"O": [2.13, 2.13, 2.17, 2.17, 2.22, 2.26]}, "guest_off_its_site_Å": 0.26, "largest_move_of_a_host_atom_Å": 0.54, "the_cell's_moment_μB": 2, "moment_on_the_guest_μB": 1.01, "highest_filled_orbital": {"eV": 5.86, "percent_on_the_guest": 52}, "lowest_empty_orbital": {"eV": 7.65, "percent_on_the_guest": 18}}}}, "DD-RSH-CAM": {"moments_and_shares": "Hirshfeld's and Voronoi's, in our DFT code", "nearest_atoms_of_the_replaced_atom_Å": {"O": [1.91, 1.91, 1.91, 1.91, 1.91, 1.91]}, "by_charge": {"+1": {"nearest_atoms_Å": {"O": [2.05, 2.05, 2.05, 2.05, 2.05, 2.05]}, "guest_off_its_site_Å": 0.0, "largest_move_of_a_host_atom_Å": 0.14, "the_cell's_moment_μB": 0, "highest_filled_orbital": {"eV": -0.13, "percent_on_the_guest": 0}, "lowest_empty_orbital": {"eV": 9.53, "percent_on_the_guest": 33}}, "0": {"nearest_atoms_Å": {"O": [2.07, 2.07, 2.14, 2.15, 2.15, 2.15]}, "guest_off_its_site_Å": 0.01, "largest_move_of_a_host_atom_Å": 0.27, "the_cell's_moment_μB": 1, "moment_on_the_guest_μB": 0.62, "highest_filled_orbital": {"eV": 6.35, "percent_on_the_guest": 55}, "lowest_empty_orbital": {"eV": 9.81, "percent_on_the_guest": 14}}, "-1": {"nearest_atoms_Å": {"O": [2.13, 2.13, 2.17, 2.17, 2.23, 2.26]}, "guest_off_its_site_Å": 0.25, "largest_move_of_a_host_atom_Å": 0.54, "the_cell's_moment_μB": 2, "moment_on_the_guest_μB": 1.03, "highest_filled_orbital": {"eV": 6.43, "percent_on_the_guest": 54}, "lowest_empty_orbital": {"eV": 9.81, "percent_on_the_guest": 15}}, "-2": {"nearest_atoms_Å": {"O": [2.21, 2.21, 2.23, 2.25, 2.25, 2.3]}, "guest_off_its_site_Å": 0.31, "largest_move_of_a_host_atom_Å": 0.58, "the_cell's_moment_μB": 3, "moment_on_the_guest_μB": 1.46, "highest_filled_orbital": {"eV": 6.86, "percent_on_the_guest": 54}, "lowest_empty_orbital": {"eV": 9.92, "percent_on_the_guest": 12}}}}}, "structure": {"host": {"relaxed_in": "r²SCAN", "relaxed_by": "our DFT code", "origin_choice": 2, "cell": {"a": 8.085}, "sites": [["Mg", "8a", 0.125, 0.125, 0.125], ["Al", "16d", 0.5, 0.5, 0.5], ["O", "32e", 0.2636, 0.2636, 0.2636]], "starting_structure": "a measured one from the Crystallography Open Database"}, "defect_in_r²SCAN": {"supercell_vectors_Å": [[-8.085, -4.042, 4.042], [-4.042, 4.042, 8.085], [-4.042, 8.085, -4.042]], "the_16_nearest_atoms_from_the_guest_by_charge_Å": {"+1": [["O", 2.03, 0.14, 0.14], ["O", -0.14, -0.14, -2.03], ["O", 0.14, 0.14, 2.04], ["O", 0.14, 2.03, 0.14], ["O", -2.04, -0.14, -0.14], ["O", -0.14, -2.04, -0.14], ["Al", 2.08, 0.03, 2.09], ["Al", -2.09, -0.02, -2.08], ["Al", 0.03, 2.08, 2.09], ["Al", -0.03, -2.09, -2.09], ["Al", -2.09, -2.09, -0.03], ["Al", 2.09, 2.09, 0.03], ["O", -1.93, -1.92, -1.93], ["O", 1.93, 1.93, 1.93], ["Mg", 1.03, -3.07, 1.03], ["Mg", -1.03, 3.07, -1.03]], "0, not settled": [["O", 0.17, 0.15, 2.05], ["O", -0.15, -0.16, -2.05], ["O", -2.12, -0.24, -0.18], ["O", 2.12, 0.22, 0.17], ["O", -0.22, -2.12, -0.17], ["O", 0.24, 2.12, 0.17], ["Al", -2.09, -0.06, -2.08], ["Al", 2.1, 0.04, 2.07], ["Al", 0.05, 2.09, 2.08], ["Al", -0.03, -2.1, -2.08], ["Al", -2.09, -2.1, -0.05], ["Al", 2.11, 2.09, 0.04], ["Mg", -3.02, 1.01, 0.99], ["Mg", -1.01, 3.03, -1.01], ["Mg", 3.04, -1.02, -1.0], ["Mg", 1.02, -3.05, 1.01]]}}}, "notes": {"on all the methods": ["Charges from +1 to −3 were calculated, in a supercell of 84 atoms whose images lie 9.9 Å apart. There, at one mean-value k-point, away from Γ, VASP relaxed 29 defect structures with PBEsol, and then, with r²SCAN, the best at each charge that the defect held. A relaxation stops, often at its first step in the second functional, once it is predicted to gain under 4 meV more in the first or 8 meV in the second (16 after its first step), and that gain is counted. One that runs out of steps may have up to 50 meV left. The size correction (after Kumagai and Oba) uses a static permittivity of 8.0. Of the structures in PBEsol, 4 began from random distortions, at a charge of +1. Where PBEsol left other forms near the best there, the lowest few were relaxed in r²SCAN too. Last, two in PBEsol began from the best structure of a nearby charge. That stage found no clearly lower state that is counted.", "Only the nearest neighbours are listed, so longer bonds may be left out.", "Every value leaves out spin–orbit coupling, which in r²SCAN hardly changes the host's gap. It is strong in the 5d shell of Hf, so any level or spin that involves that shell is less sure.", "The host was relaxed with its symmetry kept. On a coarser k-mesh that both codes took, VASP's gap with the supercell's PAW files differs from our DFT code's in HSE06 by −0.018 eV (−0.3%), and in DD-RSH-CAM by −0.079 eV (−0.9%). The conduction-band bottom is set by our DFT code's gap, so depths below it from VASP's cells would change by as much against VASP's own.", "DD-RSH-CAM's share of exact exchange comes from the electronic permittivity in r²SCAN, and wasn't made self-consistent. Fitted to the screening in the random-phase approximation on r²SCAN's bands, its inverse range is 1.50 Å⁻¹.", "The search can still miss a lower structure. In 91 settled defects of a random sample, twelve further random starting structures at each charge that they held lowered the least energy at some Fermi level by over 0.1 eV in 11, in r²SCAN's first supercell. The median of those falls was 0.4 eV (17% of the gap), and the largest 1.9 eV. Counting unstable charges too, 27 of 424 states fell by over 0.1 eV. This record's values include no such further random structures.", "To scale any error here, 0.1 eV is 1.4% of this crystal's gap in HSE06. The tests and other runs of ours that the methods' notes cite mostly used earlier builds of the programs."], "on r²SCAN": ["Aligned by the mean electrostatic potential, HSE06's valence-band top lies 0.86 eV below r²SCAN's, and its conduction-band bottom 0.11 eV above r²SCAN's, whose gap is 6.20 eV with the supercell's settings. Unless it is said below, a deep level stays put while those edges move, so its depth changes by that edge's shift.", "With r²SCAN, VASP also relaxed the states that are stable or nearly so in a larger supercell, of 182 atoms whose images lie 12.8 Å apart, and corrected them likewise. That changed their energies by −0.08 eV at +1 and −0.07 eV at 0 with the electron trapped. The results include those changes, while the structures and the relaxation that follows a capture are the first cell's. Any other charge takes the change of the nearest one that was repeated without a trapped carrier. Counting from the valence-band top, the first cell alone gave (+1/0) at 5.37 eV. Not all of that is settled.", "It isn't known whether the defect can turn negative.", "At a charge of +1, it has 6 O at 2.05 Å, where Al had 6 O at 1.92 Å. At a charge of 0 the defect has the localised electron. 80% of its orbital is on one Hf. The Hf's 6 bonds to O, of 2.05 Å, lengthen by between 0.02 and 0.10 Å.", "The following capture's numbers are only for information, and aren't settled, since the energy of one of its two charges isn't. At a charge of 0 the defect can capture a hole from the valence-band top, which frees 5.38 eV. The atoms then move, by 1.4 amu^½ Å in mass-weighted distance, and give 1.25 eV to phonons, so the emission peaks at 4.13 eV. Of that relaxation, 0.46 eV is the correction for the cell's size, mostly for the ions' polarisation beyond it. The motion and its forces are only those within the cell. By the forces that set off that motion, the phonons' mean energy is 78 meV, and so the Huang–Rhys factor is 16. That makes the band 0.73 eV wide at half its height in the cold, and 0.77 eV at 300 K. The two states' parabolas cross 3.4 eV up, which is the classical barrier to capture without light. Any error in HSE06's gap passes into these energies.", "Where Hf has a partly filled d or f shell, its levels are less sure, since r²SCAN misplaces such a shell.", "At a charge of 0 the electron settles deeply on Hf, whose empty levels r²SCAN may put far too low, so that charge's energy and levels aren't settled.", "These numbers aren't settled, and are only for information. With the Fermi level at the valence-band top, the formation energy came out at 2.07 eV at a charge of 0. A localised carrier's energy is from an orbital of the distorted cell without it, and moves with its band edge from r²SCAN to HSE06. Counted from the valence-band top, the runs put the level (+1/0) at 5.38 eV.", "With the Fermi level at the valence-band top, the formation energy is 17.90 eV at a charge of −2 and 26.46 eV at −3. By these runs those charges are never stable, and in a larger cell the defect may not keep them.", "O₂ is taken as no richer than at 1000 K and 1 bar, and all else is at 0 K. With the Fermi level less than 3.31 eV above the valence-band top its energy is below zero, so it would form until it had pushed the Fermi level back.", "HSE06 often makes so wide a gap too narrow, by a few tenths of an eV or, in the widest, by over 2 eV, so levels may lie further from one edge or both than is given, and one just inside the true gap may be missed. The edges' error also passes into the formation energies of charged states, and of those with a shallow or localised carrier.", "The chemical potentials rest on energies at 0 K in r²SCAN, by our DFT code, of the elements, the host and any competing phases, each relaxed within its symmetry and searched for lower magnetic states in small cells. Those phases were picked from lists of known and predicted crystals by earlier calculations and learned potentials' estimates, so one may have been missed. Unmeasured cells that seem to be only the host with a little of the guest weren't counted."], "on HSE06": ["Our DFT code then relaxed the perfect cell and six of the defect's structures in HSE06, on the same lattice. The perfect cell's atoms hardly moved. The valence-band top and the gap of 7.18 eV are HSE06's by our DFT code for the crystal's own cell, whose atoms were relaxed likewise, but on a k-mesh and with its symmetry kept. That hardly changed the gap.", "At each structure's end our DFT code searched for a lower electronic state, with the net spin free. The atoms were held in that search, so it can miss a state that is lower only once they have moved. For the states that count it found none more than 0.03 eV lower.", "With r²SCAN, VASP also relaxed the states that are stable or nearly so in a larger supercell, of 182 atoms whose images lie 12.8 Å apart, and corrected them likewise. That changed their energies by −0.08 eV at +1 and −0.07 eV at 0. HSE06 wasn't run in that cell, and its energies at those charges are given the same changes. Any other charge takes the change of the nearest one that was repeated without a trapped carrier. Where its own electron is spread and not trapped, that state takes the change of the one without it.", "As the Fermi level rises through the gap, the defect's charge goes from +1 to 0, then −1. (+1/0) lies 6.30 eV above the valence-band top and 0.89 eV below the conduction-band bottom. (0/−1) lies 6.96 eV above the valence-band top and 0.22 eV below the conduction-band bottom.", "Counting from the valence-band top, the study from r²SCAN's energies, in the same gap, has (+1/0) at 5.38 eV. That study's energy at a charge of 0 isn't plain r²SCAN's, whose self-interaction tends to spread a carrier. The trapped electron's energy is taken from its orbital, as calculated in the same structure without that carrier. Not all of that study's levels are settled.", "At a charge of +1, it has 6 O at 2.06 Å, where Al had 6 O at 1.92 Å. At a charge of 0, with one unpaired electron and 59% of the atoms' spin on one Hf, it has 6 O at 2.07 to 2.15 Å, where Al had 6 O at 1.92 Å. At a charge of −1, with two unpaired electrons and 50% of the atoms' spin on one Hf, it has 6 O at 2.13 to 2.26 Å, where Al had 6 O at 1.92 Å, and lies 0.3 Å off the site.", "The defect's own relaxation in HSE06 gained 0.01 eV at +1, 0.02 eV at 0, 0.00 eV at −1, 0.00 eV at −2 and 0.01 eV at −3. With self-interaction taken out, the study in r²SCAN traps an electron 1.80 eV from the conduction-band bottom, at a charge of 0. Methods can differ by half an eV or more on such a carrier, even on one structure.", "At a charge of 0 the defect can capture a hole from the valence-band top, which frees 6.30 eV. The atoms then move, by 1.5 amu^½ Å in mass-weighted distance, and give 1.29 eV to phonons, so the emission peaks at 5.00 eV. Of that relaxation, 0.46 eV is the correction for the cell's size, mostly for the ions' polarisation beyond it. The motion and its forces are only those within the cell. By the forces that set off that motion, the phonons' mean energy is 76 meV, and so the Huang–Rhys factor is 17. That makes the band 0.74 eV wide at half its height in the cold, and 0.78 eV at 300 K. The two states' parabolas cross 4.8 eV up, which is the classical barrier to capture without light. Any error in HSE06's gap passes into these energies. Stiff modes rule the phonons' mean energy, so the Huang–Rhys factor is a lower bound. This isn't the light of a transition within Hf's own d or f shells, which wasn't calculated. This hybrid's light, as it's calculated here, wasn't checked against measurement.", "Where Hf has a partly filled d or f shell, its levels are less sure, since its starting structures and spins come from semilocal functionals, and a hybrid too can misplace such a shell.", "No starting structure put a second electron into the first one's distortion, so a state with two may lie lower than any here, which would deepen its level or add one.", "HSE06 often makes so wide a gap too narrow, by a few tenths of an eV or, in the widest, by over 2 eV, so levels may lie further from one edge or both than is given, and one just inside the true gap may be missed."], "on DD-RSH-CAM": ["Our DFT code then relaxed the perfect cell and eight of the defect's structures in DD-RSH-CAM, on the same lattice. The perfect cell's atoms moved by up to 0.01 Å, which gained 0.05 eV, and the defect's structures were given the same moves beforehand. The valence-band top and the gap of 9.24 eV are DD-RSH-CAM's by our DFT code for the crystal's own cell, whose atoms were relaxed likewise, but on a k-mesh and with its symmetry kept. That narrowed the gap by 0.02 eV. DD-RSH-CAM's share of exact exchange falls from 100% at short range to 34% at long range, which is the inverse of the crystal's electronic permittivity, and is half way between at 0.3 Å.", "At each structure's end our DFT code searched for a lower electronic state, with the net spin free. The atoms were held in that search, so it can miss a state that is lower only once they have moved. For the states that count it found none more than 0.03 eV lower.", "With r²SCAN, VASP also relaxed the states that are stable or nearly so in a larger supercell, of 182 atoms whose images lie 12.8 Å apart, and corrected them likewise. That changed their energies by −0.08 eV at +1 and −0.07 eV at 0. DD-RSH-CAM wasn't run in that cell, and its energies at those charges are given the same changes. Any other charge takes the change of the nearest one that was repeated without a trapped carrier. Where its own electron is spread and not trapped, that state takes the change of the one without it.", "As the Fermi level rises through the gap, the defect's charge goes from +1 to 0, then −1, then −2. (+1/0) lies 7.76 eV above the valence-band top and 1.47 eV below the conduction-band bottom. (0/−1) lies 8.46 eV above the valence-band top and 0.78 eV below the conduction-band bottom. (−1/−2) lies 9.12 eV above the valence-band top and 0.12 eV below the conduction-band bottom.", "Counting from the valence-band top, the study from r²SCAN's energies, in HSE06's gap of 7.2 eV, has (+1/0) at 5.38 eV. That puts (+1/0) 1.80 eV below HSE06's conduction-band bottom. That study's energy at a charge of 0 isn't plain r²SCAN's, whose self-interaction tends to spread a carrier. The trapped electron's energy is taken from its orbital, as calculated in the same structure without that carrier. Not all of that study's levels are settled.", "At a charge of +1, it has 6 O at 2.05 Å, where Al had 6 O at 1.91 Å. At a charge of 0, with one unpaired electron and 62% of the atoms' spin on one Hf, it has 6 O at 2.07 to 2.15 Å, where Al had 6 O at 1.91 Å. At a charge of −1, with two unpaired electrons and 51% of the atoms' spin on one Hf, it has 6 O at 2.13 to 2.26 Å, where Al had 6 O at 1.91 Å. At a charge of −2, with three unpaired electrons and 49% of the atoms' spin on one Hf, it has 6 O at 2.21 to 2.30 Å, where Al had 6 O at 1.91 Å, and lies 0.3 Å off the site.", "The defect's own relaxation in DD-RSH-CAM gained 0.01 eV at +1, 0.02 eV at 0, 0.02 eV at −1, 0.01 eV at −2 and 0.04 eV at −3. With self-interaction taken out, the study in r²SCAN traps an electron 1.80 eV from the conduction-band bottom, at a charge of 0. Methods can differ by half an eV or more on such a carrier, even on one structure.", "At a charge of 0 the defect can capture a hole from the valence-band top, which frees 7.76 eV. The atoms then move, by 1.5 amu^½ Å in mass-weighted distance, and give 1.38 eV to phonons, so the emission peaks at 6.38 eV. Of that relaxation, 0.48 eV is the correction for the cell's size, mostly for the ions' polarisation beyond it. The motion and its forces are only those within the cell. By the forces that set off that motion, the phonons' mean energy is 78 meV, and so the Huang–Rhys factor is 18. That makes the band 0.77 eV wide at half its height in the cold, and 0.81 eV at 300 K. The two states' parabolas cross 7.4 eV up, which is the classical barrier to capture without light. Any error in DD-RSH-CAM's gap passes into these energies. Stiff modes rule the phonons' mean energy, so the Huang–Rhys factor is a lower bound. This isn't the light of a transition within Hf's own d or f shells, which wasn't calculated. This hybrid's light, as it's calculated here, wasn't checked against measurement.", "Where Hf has a partly filled d or f shell, its levels are less sure, since its starting structures and spins come from semilocal functionals, and a hybrid too can misplace such a shell. That near the conduction-band bottom, and at so high a charge, (−1/−2) may not lie in the gap at all, given the error of the correction for the cell's size.", "No starting structure put a second electron into the first one's distortion, so a state with two may lie lower than any here, which would deepen its level or add one.", "In our tests on oxides of Zn, Cd or main-group metals, DD-RSH-CAM's gap was usually wider than the measured one, in nine of them by 0.7 eV on average. So this gap may be too wide, and levels may lie nearer one edge or both than is given."]}, "run_times": ["HSE06 single point, with a search for lower states, in our DFT code, 2 runs (84 atoms): 146 to 163 s each on 8 vCPUs (AMD EPYC).", "HSE06 relaxation, with a search for lower states, in our DFT code, 7 runs (84 atoms): 75 to 3,805 s each on 8 vCPUs (AMD EPYC, Intel Xeon).", "HSE06 band edges of the host in our DFT code (14 atoms): 12 s on 16 vCPUs (AMD EPYC).", "HSE06 relaxation of the host's own cell in our DFT code (14 atoms): 20 s on 8 vCPUs (AMD EPYC).", "HSE06 band edges of the host in our DFT code (14 atoms): 80 s on 8 vCPUs (Intel Xeon).", "DD-RSH-CAM single point, with a search for lower states, in our DFT code, 2 runs (84 atoms): 228 to 335 s each on 8 vCPUs (AMD EPYC).", "DD-RSH-CAM relaxation, with a search for lower states, in our DFT code, 9 runs (84 atoms): 305 to 3,801 s each on 8 vCPUs (AMD EPYC, Intel Xeon).", "DD-RSH-CAM band edges of the host in our DFT code (14 atoms): 18 s on 16 vCPUs (AMD EPYC).", "DD-RSH-CAM relaxation of the host's own cell in our DFT code (14 atoms): 108 s on 8 vCPUs (Intel Xeon).", "DD-RSH-CAM band edges of the host in our DFT code (14 atoms): 52 s on 8 vCPUs (AMD EPYC).", "HSE06 single point of a reference in our DFT code, 2 runs (1 to 2 atoms): 11 to 61 s each on 8 vCPUs (AMD EPYC).", "r²SCAN single point, with a search for lower states, in our DFT code, 3 runs (84 atoms): 34 to 79 s each on 8 vCPUs (AMD EPYC, Intel Xeon).", "r²SCAN single point of a reference in our DFT code, 2 runs (1 to 2 atoms): 3 to 7 s each on 8 vCPUs (AMD EPYC)."]}